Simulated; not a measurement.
{"formula": "GaTaO4", "space_group": "Pnc2", "property": "relaxed structure and formation energy", "method": {"name": "r²SCAN", "program": "dft", "known_error": "On oxides and halides in our tests, it missed measured formation enthalpies by 0.07 eV per atom and volumes by 1% on average. Its competing phases and elements may have used any of our builds. Put on one zero, their energies agreed within 0.13 meV per atom in nine of ten, but about one magnetic run in fifty ended in another state."}, "notes": ["A learned potential took the relaxation's first steps, and DFT finished it. No distortion of lower symmetry was looked for, except any that an order of spins or orbitals brings, so the crystal may be unstable against one.", "The values with spin–orbit coupling rest on a further run, with no atom moved. All the others leave it out.", "The hull is built from a list of measured and predicted phases of these elements, in the same method. Most of those were relaxed by a learned potential and then loosely by DFT, which in a few left the potential's cell as it was.", "In our tests the cohesive energies of 22 transition metals missed by 0.4 eV per atom on average, and a compound carries its elements' errors in proportion.", "A label such as O1 counts that element's sites, in the structure's order.", "The formation energy is relative to α-Ga, bcc Ta and O₂ molecules.", "In a wide-gap oxide of Ti, V, Nb, Ta, Mo or W, the gap in r²SCAN is typically 0 to 15% below the measured edge of absorption, by our tests."], "structure": {"cell": {"a": 4.935, "b": 4.637, "c": 5.575}, "sites": [["Ga", "2a", 0, 0, 0], ["Ta", "2b", 0.5, 0, 0.3548], ["O", "4c", 0.1776, 0.2294, 0.2796], ["O", "4c", 0.3289, 0.7246, 0.5561]], "relaxed_in": "r²SCAN", "before_relaxation": {"source": "a calculated one from the Materials Project", "space_group": "Pnc2", "cell": {"a": 5.008, "b": 4.671, "c": 5.651}, "sites": [["Ga", "2a", 0, 0, 0], ["Ta", "2b", 0.5, 0, 0.3497], ["O", "4c", 0.1769, 0.2272, 0.28], ["O", "4c", 0.3316, 0.7268, 0.5543]]}}, "values": {"formation_energy_eV_per_atom": -2.661, "energy_above_hull_meV_per_atom": 27, "cohesive_energy_eV_per_atom": 6.35, "band_gap_eV": 3.98, "gap_is_direct": false, "least_direct_gap_eV": 4.18, "density_g_per_cm3": 8.19, "volume_Å3_per_atom": 10.63, "magnetic_order": "none", "formation_energy_with_spin_orbit_eV_per_atom": -2.658, "band_gap_with_spin_orbit_eV": 3.94, "least_direct_gap_with_spin_orbit_eV": 4.08, "dimensions_of_bonding": 3, "is_polar": true, "nearest_neighbours_Å": {"Ta–O": 1.9, "Ga–O": 1.95}, "neighbours": {"Ga": "6 O (2 at 1.95, 2 at 1.96 and 2 at 2.08 Å) [GaO₆ octahedron, angles 79 to 102°]", "Ta": "6 O (2 at 1.90, 2 at 1.96 and 2 at 2.14 Å) [TaO₆ octahedron, uneven bonds, angles 77 to 107°]", "O1": "1 Ta at 1.96 Å and 2 Ga at 1.96 and 2.08 Å", "O2": "2 Ta at 1.90 and 2.14 Å and 1 Ga at 1.95 Å"}, "shortest_distances_of_other_pairs_Å": {"Ga–Ta": 3.16, "Ga–Ga": 3.63, "Ta–Ta": 3.63}, "lowest_mixture_of_other_formulas": [{"formula": "Ta2O5", "space_group": "C2/c", "share_of_atoms": 0.583, "formation_energy_eV_per_atom": -3.09, "structure_is_by_analogy": true}, {"formula": "Ga2O3", "space_group": "C2/m", "share_of_atoms": 0.417, "formation_energy_eV_per_atom": -2.087, "structure_is_from": "the Materials Project"}], "energy_above_that_mixture_meV_per_atom": 12}, "measured": ["Measured on GaTaO4 (P2/c): band gap 4.61 eV (powder, diffuse reflectance)."], "notes_on_the_results": {"notes": ["Through its 6 O, Ga shares edges with 2 Ta, and corners with 4 Ga (Ga–O–Ga 127°) and 4 Ta. Through its 6 O, Ta shares edges with 2 Ga, and corners with 4 Ga and 4 Ta (Ta–O–Ta 128°).", "The crystal lies 27 meV per atom above another structure of this formula, one built by analogy with a form of InTaO₄, in space group P2/c. That structure has a formation energy of −2.687 eV per atom and 10.6 Å³ per atom, and is listed with 12 atoms in its primitive cell. On its own mesh of k-points, that structure's gap is 4.1 eV in r²SCAN.", "No moments survive from a start with parallel spins.", "The band gap is indirect, from Γ to the zone-boundary point k = (0.5, 0, 0). The least direct gap lies at a point near k = (0, 0.22, 0). Here k is in the reciprocal axes of the conventional cell."]}, "run_times": {"relaxation_and_ground_state": ["The learned potential PET-MAD, first guess at the structure, which DFT may not use (12 atoms): 12 s on 4 vCPUs (Intel Xeon).", "r²SCAN single point, 3 runs (12 atoms): from 4 s (48 k-points) to 11 s (72 k-points, spin-polarised) on 4 vCPUs, summing to 22 s.", "r²SCAN relaxation (12 atoms, 72 k-points, 5 steps): 14 s on 4 vCPUs (Intel Xeon Platinum 8488C).", "r²SCAN single point with band energies, 3 runs (12 atoms, 72 k-points): from 4 s (bands at 7 k-points) to 26 s (bands at 115 k-points) on 4 vCPUs, summing to 36 s.", "r²SCAN+SOC single point with band energies (12 atoms, 48 k-points, bands at 16 k-points): 33 s on 4 vCPUs (Intel Xeon Platinum 8488C).", "Together these used 7.8 vCPU-minutes."]}}